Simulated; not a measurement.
{"material": "amorphous SiO₂/largely crystalline HfO₂ with an oxide layer of 75% Ge and 25% Ti", "family": "dipole layers between amorphous silica and largely crystalline hafnia", "design": {"dopant": "Ge", "codopant": "Ti", "share": 25}, "added_cations_1e14_per_cm2": {"Ge": 5.44, "Ti": 1.81}, "method": "Learned potentials made this structure. NEP89 quenched the two films, and PET-MAD relaxed them, and then, with every mass set to 25 u, melted the middle of the stack at 5000 K, held it at 3200 K for 4.5 ps, cooled it to 1400 K in 9 ps and then to 100 K, and relaxed it. r²SCAN at 500 eV (PAW, Γ point, dipole correction) then relaxed it for up to 12 steps, towards 0.12 eV/Å. Atoms tagged 0 stayed where the potentials put them, and those tagged 2 moved as one body. The undoped stacks' and crystalline oxides' values were calculated beforehand in the DFT code, with the same PAW files. A threshold shift is the vacuum step of a blank, which is the same stack with a layer of HfO₂, less this stack's.", "check_against_measurements": "This method missed its check: for six elements, differences between mean shifts were 0.32 V off, where 0.25 was allowed and predicting no change gives 0.44. That supports a large change's direction, and not its size. The other quantities are unchecked. No measured shift was compared for Ge. Measured with Ti alone, in other stacks: about +0.25 V for 1 nm of its oxide (Maeng et al., Applied Physics Letters 96, 082905, 2010).", "limits": "There is no silicon channel, gate metal or fixed charge, and the layer was put at the interface by hand. The potentials have no explicit long-range electrostatics. PET-MAD's energies favour large dipoles more than r²SCAN's do, so it probably exaggerates differences between layers. The slab's free faces can set its gap. The melt's height is fixed by an assumed volume for each oxide, which the added thickness mostly repeats.", "note": "This is one small glass. Its step scatters from glass to glass by 0.6 to 1.2 V, depending on the layer, so only the mean of many is a prediction. A state's shares are as the DFT code divides it among the atoms, and another division would give other shares.", "zero_of_the_shifts": "The blank only adds HfO₂ to HfO₂, which should shift nothing, yet its vacuum step lies 0.26 ± 0.05 V from that of the stack with no layer, for an unknown cause. So the zero of these shifts is unsure by about that much, and those from the blank were mostly more negative than the measured ones. This layer's mean shift is negative from the blank and positive from the stack with no layer, so the calculation doesn't show which way it moves a threshold.", "threshold_shift_of_all_cells_V": {"mean": -0.03, "standard_error": 0.064, "cells": 124, "mean_from_the_stack_with_no_layer": 0.237}, "r2SCAN": {"vacuum_step_hafnia_less_silica_eV": -1.252, "slab_gap_eV": 3.475, "highest_filled_state_shares": {"O": 0.95, "Si": 0.0, "Hf": 0.05, "Ge": 0.0, "Ti": 0.0}, "lowest_empty_state_shares": {"O": 0.19, "Si": 0.0, "Hf": 0.02, "Ge": 0.01, "Ti": 0.78}, "threshold_shift_V": -0.099, "largest_force_left_eV_per_angstrom": 0.109, "dopants": {"Ge": {"effective_coordination_number": 4.32, "oxygen_bond_angstrom": 1.787, "share_of_its_oxygens_on_Si": 0.17, "share_of_its_oxygens_on_Hf": 0.65}, "Ti": {"effective_coordination_number": 4.14, "oxygen_bond_angstrom": 1.855, "share_of_its_oxygens_on_Si": 0.12, "share_of_its_oxygens_on_Hf": 0.5}}, "Si_O_Si_bridges": 43, "oxygens_on_one_Si": 10, "O_O_bonds": 0}, "structure_from_the_learned_potentials": {"cell_angstrom": [10.5, 10.5, 29.0], "elements": "O O O O Si O O Si O Si O Si O O O O O Si Si O O Si Si Si O Si O O O Si O O O Si Si O O O Si O Si O O Si O Si O O Si O O O O O Si O O O O O O Si O Si Si O O O Si O O Si O O Hf O O O O O Hf O Hf Hf O O O Hf Hf O Hf Hf O O Hf Hf O O O O O O O O O Hf O O Hf Hf O O O O O O O Hf O O O Hf Hf Hf O Hf Hf O O O Hf O O O Hf O O O Hf O Hf O Hf O O O O O O O O O O O O Ge O O Ti Ge Ti O Ge O Ge Ge O Ge", "tags": "111010101100111010101010011111110101000001110000000000011001110011110001112212122212112122222111111122121221212212112121112111222212211221112122111111111111111111111111", "positions_angstrom": [[2.842, 9.162, 14.838], [7.761, 8.361, 9.711], [9.984, 2.734, 11.876], [5.884, 2.443, 5.613], [0.446, 1.439, 11.441], [0.564, 1.267, 5.528], [7.668, 1.71, 12.248], [8.22, 1.629, 8.413], [8.807, 6.032, 9.516], [3.115, 5.91, 10.352], [4.979, 0.571, 7.379], [3.121, 4.092, 7.796], [3.637, 1.454, 15.577], [0.412, 8.845, 10.039], [1.253, 8.31, 12.556], [8.508, 2.124, 5.374], [9.091, 8.411, 11.973], [9.2, 8.319, 5.99], [1.581, 8.193, 9.137], [8.0, 7.351, 5.384], [5.832, 0.641, 10.204], [5.835, 0.018, 8.632], [7.621, 8.216, 11.319], [1.862, 1.843, 8.89], [3.276, 1.653, 5.744], [4.292, 8.023, 9.068], [8.533, 1.948, 9.911], [3.348, 4.737, 9.274], [9.749, 5.528, 11.984], [3.681, 1.992, 19.073], [7.772, 4.142, 11.109], [1.801, 6.692, 9.768], [7.012, 6.582, 7.661], [8.436, 5.626, 11.052], [3.934, 6.487, 6.283], [3.003, 8.954, 9.383], [9.583, 1.3, 7.61], [5.411, 6.386, 5.589], [4.66, 1.943, 6.563], [0.157, 7.94, 5.341], [6.974, 6.236, 6.06], [10.291, 0.064, 11.878], [3.139, 1.824, 9.905], [8.415, 2.702, 11.281], [1.915, 0.639, 7.799], [9.534, 1.0, 6.007], [1.792, 3.168, 7.928], [2.84, 7.321, 5.424], [8.152, 7.243, 8.622], [7.395, 0.229, 8.225], [2.162, 9.77, 5.538], [4.149, 7.168, 7.725], [7.429, 4.682, 5.742], [3.195, 5.057, 6.508], [1.643, 8.293, 5.921], [4.034, 0.168, 11.836], [4.385, 6.948, 10.287], [9.048, 9.944, 5.739], [7.467, 2.858, 7.655], [7.304, 6.648, 11.609], [4.02, 2.872, 12.234], [5.682, 0.116, 11.82], [4.41, 3.12, 7.652], [1.981, 0.748, 6.153], [3.319, 1.579, 11.511], [0.601, 1.65, 9.857], [5.528, 8.966, 8.796], [1.85, 1.532, 12.179], [7.337, 3.072, 6.047], [9.196, 7.953, 7.593], [1.437, 8.235, 7.518], [0.082, 8.967, 11.652], [3.926, 4.345, 14.688], [8.708, 3.236, 14.266], [2.1, 0.584, 23.231], [0.347, 6.982, 23.655], [6.539, 5.616, 14.331], [2.103, 9.83, 21.647], [5.89, 0.68, 13.366], [5.601, 9.838, 21.643], [9.099, 0.585, 23.229], [5.6, 7.311, 21.844], [8.971, 10.191, 19.536], [5.6, 0.587, 23.227], [0.598, 5.7, 19.47], [1.597, 4.946, 17.045], [5.6, 2.061, 21.838], [7.667, 4.615, 15.656], [7.351, 8.424, 22.127], [7.351, 4.542, 23.6], [5.6, 5.837, 23.232], [0.352, 3.17, 22.129], [3.851, 4.541, 23.604], [3.901, 3.332, 20.039], [7.376, 7.527, 18.163], [10.181, 4.31, 13.45], [7.344, 0.783, 19.548], [0.077, 8.571, 19.973], [3.969, 8.654, 20.056], [2.951, 5.443, 11.912], [0.35, 4.54, 23.6], [9.101, 7.306, 21.834], [5.951, 0.661, 16.497], [7.353, 6.984, 23.654], [7.375, 8.75, 19.984], [7.351, 3.174, 22.126], [2.1, 7.303, 21.841], [6.42, 2.933, 14.862], [3.849, 8.422, 22.131], [9.178, 4.579, 19.504], [7.35, 9.792, 23.602], [0.349, 9.79, 23.598], [7.338, 3.795, 19.856], [2.1, 2.053, 21.839], [4.275, 6.732, 16.435], [3.513, 5.671, 19.281], [3.848, 6.983, 23.659], [5.564, 4.383, 19.019], [9.101, 2.056, 21.839], [8.83, 6.565, 19.143], [5.068, 2.135, 18.276], [2.035, 4.253, 19.315], [3.85, 3.173, 22.129], [4.034, 7.397, 18.504], [3.186, 10.025, 17.694], [4.123, 10.144, 15.997], [2.1, 5.833, 23.232], [5.6, 4.589, 21.645], [3.849, 1.733, 23.655], [3.851, 9.791, 23.604], [4.995, 2.695, 16.249], [7.349, 1.734, 23.652], [9.098, 9.834, 21.644], [3.782, 0.645, 19.939], [5.704, 10.138, 19.589], [9.101, 4.583, 21.643], [0.35, 1.731, 23.658], [9.314, 4.48, 17.374], [2.038, 9.886, 19.374], [1.993, 7.942, 18.52], [9.1, 5.836, 23.226], [1.528, 3.778, 13.623], [0.351, 8.419, 22.126], [2.102, 4.582, 21.648], [8.233, 9.442, 17.47], [6.143, 8.874, 15.343], [5.904, 6.34, 18.89], [2.265, 2.366, 18.474], [4.409, 7.311, 13.746], [5.613, 8.799, 18.044], [3.961, 4.207, 17.195], [9.721, 5.491, 15.03], [6.446, 9.173, 11.846], [7.304, 6.597, 16.429], [0.308, 0.349, 19.1], [0.325, 7.276, 18.823], [2.074, 6.342, 14.894], [0.244, 3.366, 19.998], [2.612, 7.759, 13.812], [3.147, 4.121, 13.1], [5.694, 7.018, 15.029], [6.524, 4.031, 17.204], [7.265, 10.071, 16.094], [8.224, 0.503, 14.951], [3.121, 5.342, 16.016], [10.488, 5.571, 16.594], [10.337, 7.238, 17.117], [7.306, 1.688, 13.969]]}, "structure_after_r2SCAN": {"cell_angstrom": [10.5, 10.5, 29.0], "elements": "O O O O Si O O Si O Si O Si O O O O O Si Si O O Si Si Si O Si O O O Si O O O Si Si O O O Si O Si O O Si O Si O O Si O O O O O Si O O O O O O Si O Si Si O O O Si O O Si O O Hf O O O O O Hf O Hf Hf O O O Hf Hf O Hf Hf O O Hf Hf O O O O O O O O O Hf O O Hf Hf O O O O O O O Hf O O O Hf Hf Hf O Hf Hf O O O Hf O O O Hf O O O Hf O Hf O Hf O O O O O O O O O O O O Ge O O Ti Ge Ti O Ge O Ge Ge O Ge", "tags": "111010101100111010101010011111110101000001110000000000011001110011110001112212122212112122222111111122121221212212112121112111222212211221112122111111111111111111111111", "positions_angstrom": [[2.382, 9.263, 14.924], [7.707, 8.37, 9.681], [9.89, 2.824, 11.868], [5.884, 2.443, 5.613], [0.342, 1.533, 11.407], [0.564, 1.267, 5.528], [7.593, 1.747, 12.194], [8.22, 1.629, 8.413], [8.791, 6.042, 9.515], [3.025, 5.928, 10.327], [4.979, 0.571, 7.379], [3.121, 4.092, 7.796], [3.152, 1.708, 15.337], [0.305, 8.912, 9.941], [1.1, 8.476, 12.424], [8.508, 2.124, 5.374], [8.976, 8.482, 11.934], [9.2, 8.319, 5.99], [1.524, 8.223, 9.13], [8.0, 7.351, 5.384], [5.795, 0.683, 10.177], [5.835, 0.018, 8.632], [7.512, 8.26, 11.286], [1.862, 1.843, 8.89], [3.276, 1.653, 5.744], [4.24, 8.03, 9.074], [8.525, 1.996, 9.893], [3.308, 4.766, 9.254], [9.652, 5.588, 11.975], [2.834, 2.324, 18.817], [7.679, 4.188, 11.088], [1.713, 6.722, 9.756], [7.012, 6.582, 7.661], [8.348, 5.666, 11.033], [3.934, 6.487, 6.283], [2.951, 8.964, 9.393], [9.583, 1.3, 7.61], [5.411, 6.386, 5.589], [4.66, 1.943, 6.563], [0.157, 7.94, 5.341], [6.974, 6.236, 6.06], [10.112, 0.17, 11.752], [3.11, 1.843, 9.923], [8.334, 2.751, 11.25], [1.915, 0.639, 7.799], [9.534, 1.0, 6.007], [1.792, 3.168, 7.928], [2.84, 7.321, 5.424], [8.152, 7.243, 8.622], [7.395, 0.229, 8.225], [2.162, 9.77, 5.538], [4.149, 7.168, 7.725], [7.429, 4.682, 5.742], [3.195, 5.057, 6.508], [1.643, 8.293, 5.921], [3.934, 0.166, 11.779], [4.302, 6.954, 10.293], [9.048, 9.944, 5.739], [7.467, 2.858, 7.655], [7.212, 6.689, 11.567], [3.865, 2.893, 12.278], [5.585, 0.168, 11.772], [4.41, 3.12, 7.652], [1.981, 0.748, 6.153], [3.217, 1.587, 11.532], [0.576, 1.746, 9.836], [5.478, 8.982, 8.827], [1.735, 1.521, 12.17], [7.337, 3.072, 6.047], [9.196, 7.953, 7.593], [1.437, 8.235, 7.518], [-0.084, 9.088, 11.527], [3.601, 4.526, 14.647], [8.351, 3.408, 14.157], [1.228, 1.008, 22.969], [-0.524, 7.407, 23.393], [6.103, 5.881, 14.137], [1.232, 10.255, 21.385], [5.727, 0.863, 13.255], [4.729, 10.262, 21.382], [8.227, 1.009, 22.967], [4.729, 7.735, 21.582], [8.126, 10.601, 19.292], [4.728, 1.012, 22.966], [-0.212, 6.096, 19.194], [0.98, 5.261, 16.892], [4.728, 2.485, 21.576], [7.134, 4.839, 15.503], [6.48, 8.849, 21.865], [6.479, 4.966, 23.338], [4.728, 6.261, 22.97], [-0.52, 3.594, 21.867], [2.98, 4.966, 23.342], [3.118, 3.686, 19.746], [6.538, 7.926, 17.975], [9.969, 4.402, 13.465], [6.509, 1.184, 19.327], [-0.768, 8.977, 19.706], [3.148, 9.058, 19.794], [2.762, 5.405, 11.839], [-0.522, 4.964, 23.338], [8.229, 7.73, 21.572], [5.449, 0.945, 16.283], [6.482, 7.409, 23.392], [6.464, 9.154, 19.724], [6.479, 3.599, 21.864], [1.228, 7.727, 21.579], [6.046, 3.14, 14.735], [2.977, 8.847, 21.869], [8.343, 4.982, 19.264], [6.479, 10.216, 23.34], [-0.523, 10.214, 23.336], [6.507, 4.193, 19.634], [1.229, 2.477, 21.578], [3.663, 6.938, 16.273], [2.71, 6.038, 19.032], [2.976, 7.407, 23.397], [4.74, 4.823, 18.799], [8.23, 2.48, 21.578], [8.029, 6.976, 18.871], [4.256, 2.147, 18.07], [1.211, 4.618, 19.082], [2.978, 3.598, 21.867], [3.177, 7.778, 18.276], [2.343, 10.553, 17.535], [3.537, 10.438, 16.003], [1.228, 6.258, 22.971], [4.728, 5.013, 21.384], [2.978, 2.157, 23.393], [2.98, 10.216, 23.342], [4.521, 2.911, 16.066], [6.477, 2.159, 23.391], [8.226, 10.258, 21.382], [2.856, 1.06, 19.819], [4.808, 10.625, 19.316], [8.229, 5.007, 21.381], [-0.522, 2.156, 23.396], [8.656, 4.819, 17.164], [1.17, 10.326, 19.16], [1.18, 8.361, 18.283], [8.228, 6.26, 22.965], [1.297, 3.782, 13.596], [-0.521, 8.844, 21.864], [1.231, 5.006, 21.386], [7.558, 9.729, 17.346], [5.71, 9.077, 15.179], [5.078, 6.764, 18.718], [1.419, 2.744, 18.242], [3.966, 7.53, 13.57], [4.705, 9.248, 17.707], [3.345, 4.374, 17.106], [9.213, 5.712, 14.825], [6.351, 9.224, 11.834], [6.623, 6.812, 16.324], [-0.552, 0.801, 18.924], [-0.489, 7.683, 18.563], [1.574, 6.384, 14.652], [-0.605, 3.778, 19.751], [2.223, 7.919, 13.793], [2.907, 4.138, 13.052], [5.236, 7.238, 14.895], [5.863, 4.335, 17.025], [6.745, 10.347, 15.871], [7.886, 0.767, 14.942], [2.596, 5.512, 15.879], [9.88, 5.891, 16.416], [9.654, 7.566, 16.83], [7.078, 1.949, 13.87]]}, "run_times": ["melt and quench of 2 cells with the learned potential PET-MAD, 64 runs (168 atoms): 2,478 to 6,967 s each on 4 vCPUs (AMD EPYC, Intel Xeon).", "r²SCAN relaxation, 127 runs (168 atoms): 91 to 1,007 s each on 16 vCPUs (AMD EPYC, Intel Xeon).", "HSE06 single point, 4 runs (168 atoms): 656 to 1,028 s each on 16 vCPUs (AMD EPYC, Intel Xeon)."]}